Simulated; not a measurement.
{"material": "Au(111) on Si₂N₂O(010) (sinoite structure)", "family": "metal films on covalent crystals", "design": {"metal": "Au(111)", "substrate": "Si2N2O(010)"}, "interface": "Au(111) on Si₂N₂O(010) (sinoite structure)", "metal_structure": "fcc", "model": "A clean film on a clean face, at 0 K. It is strained to a common cell with at least six of its atoms to a layer, and never to a smaller one or a multiple of that, even where the two lattices match, so it usually meets the face at many different sites. The work of adhesion is the work to part them, or twice the metal's surface energy if that is less. The contact angle follows from it by the Young–Dupré equation.", "method": "r²SCAN+rVV10 with PAW at 450 eV, in the DFT code. The learned potential PET-MAD searched for the face's reconstruction and the film's placing, and DFT relaxed the lowest that it found, with the ceramic's lower half held and the film's outer layers rigid. There is no dipole correction. Each material's crystal and surface energy, and an insulator's band edges, were calculated once beforehand, and aren't among this design's timed runs.", "check_against_measurements": {"summary": "This method failed its check. The work of adhesion was compared with published wetting, mostly read at second hand. Nearly all is of liquid drops, whose works were divided by 0.78, the median ratio of the liquids' measured tensions to the calculated surface energies. On 27 pairs, changes were 0.65 J/m² off, where 0.45 was allowed and predicting none gives 0.61, and the values were 0.7 J/m² too high on average, perhaps because the measured faces were oxidised. Changes of metal on one crystal were 0.44 off, against 0.70, and changes of crystal 0.92, against 0.36. The angle was not scored, and the height and the barrier are unchecked. Only six of the listed crystals were compared, and no film of Sb, Bi or a compound.", "properties": {}}, "work_of_adhesion_J_per_m2": 1.18, "work_to_part_J_per_m2": 1.18, "work_to_part_before_sides_relax_J_per_m2": 1.98, "work_to_part_by_PET_MAD_J_per_m2": 0.72, "given_back_as_sides_relax_J_per_m2": {"film": 0.04, "ceramic": 0.76}, "contact_angle_degrees": 92, "metal_surface_energy_J_per_m2": 1.22, "ceramic_surface_energy_mean_of_both_faces_J_per_m2": 2.42, "first_layer_above_highest_ceramic_atom_angstrom": 2.08, "first_layer_to_nearest_ceramic_atom": {"Au–N": {"least_angstrom": 2.22, "mean_angstrom": 2.94, "film_atoms": 6, "film_atoms_near_the_least": 2, "near_means_within_angstrom": 0.35}, "Au–Si": {"least_angstrom": 2.41, "mean_angstrom": 3.05, "film_atoms": 6, "film_atoms_near_the_least": 2, "near_means_within_angstrom": 0.35}, "Au–O": {"least_angstrom": 3.21, "mean_angstrom": 3.38, "film_atoms": 6, "film_atoms_near_the_least": 4, "near_means_within_angstrom": 0.35}}, "in_the_top_angstrom_of_a_cell_of_the_bare_face": "2 N, 2 O and 2 Si", "area_angstrom2": 43.0, "film_principal_strains": [0.0194, -0.0352], "angle_as_laid_between_film_shortest_in_plane_bond_and_face_shortest_repeat_degrees": 31.4, "k_mesh": [5, 3, 1], "electron_barrier_with_HSE06_edges_eV": 4.59, "ceramic_HSE06_gap_on_its_mesh_eV": 6.68, "barrier_range_over_the_middle_atoms_eV": 0.2, "barrier_definition": "The bulk's HSE06 conduction edge, lined up on the electrostatic potential at the slab's middle atoms, less the slab's r²SCAN+rVV10 Fermi level. The range is the span of those atoms' line-ups. That span is between single sites of a thin, relaxed slab, and isn't the mean's error. In 173 test designs the innermost atoms alone moved the mean by at most about 0.25 eV.", "bulk_HSE06_and_r2SCAN_edges_seconds_on_16_CPUs": 11, "crystals": ["Si₂N₂O is indexed in Cmc21, with a = 8.867 Å, b = 5.481 Å, c = 4.845 Å, as DFT relaxed it. It started from the Crystallography Open Database's entry 2000185, which PET-MAD relaxed first."], "structure_relaxed_by_PET_MAD": {"cell_angstrom": [[0.0, 4.845, 0.0], [-8.867, 0.0, 0.0], [0.0, 0.0, 27.272]], "elements": ["N", "N", "Si", "Si", "O", "O", "Si", "Si", "N", "N", "N", "N", "Si", "Si", "O", "O", "Si", "Si", "N", "N", "N", "N", "Si", "Si", "O", "O", "Si", "Si", "N", "N", "Au", "Au", "Au", "Au", "Au", "Au", "Au", "Au", "Au", "Au", "Au", "Au", "Au", "Au", "Au", "Au", "Au", "Au", "Au", "Au", "Au", "Au", "Au", "Au"], "positions_angstrom": [[-6.323, 4.122, 5.5], [-2.544, 4.122, 5.5], [-5.902, 2.63, 5.893], [-2.966, 2.63, 5.892], [-4.434, 2.021, 5.568], [-0.0, 4.723, 6.425], [-7.265, 4.827, 6.689], [-1.602, 4.827, 6.689], [-6.849, 1.662, 6.904], [-2.018, 1.662, 6.904], [-1.917, 4.1, 8.267], [-6.95, 4.1, 8.267], [-1.562, 2.424, 8.415], [-7.304, 2.424, 8.415], [0.0, 2.158, 8.77], [-4.433, 4.592, 9.139], [-2.863, -0.004, 9.506], [-6.002, -0.004, 9.505], [-2.493, 1.669, 9.639], [-6.373, 1.669, 9.638], [-6.339, 4.091, 11.034], [-2.525, 4.09, 11.034], [-6.007, 2.412, 11.167], [-2.86, 2.411, 11.167], [-4.434, 2.157, 11.435], [0.001, 4.65, 11.669], [-7.338, 0.062, 12.175], [-1.526, 0.06, 12.178], [-6.916, 1.682, 12.392], [-1.954, 1.678, 12.392], [-2.958, 6.679, 14.403], [-1.5, 4.249, 14.486], [-5.906, 6.679, 14.4], [-4.431, 4.234, 14.522], [-8.865, 6.708, 14.638], [-7.364, 4.249, 14.483], [-2.946, 3.529, 16.953], [-1.493, 5.942, 16.995], [-5.906, 3.53, 16.955], [-4.427, 6.004, 16.805], [-8.858, 3.535, 16.977], [-7.359, 5.943, 16.992], [-2.947, 5.186, 19.404], [-1.469, 2.763, 19.404], [-5.903, 5.186, 19.404], [-4.425, 2.763, 19.404], [-8.858, 5.186, 19.404], [-7.38, 2.763, 19.404], [-2.947, 6.8, 21.772], [-1.469, 4.378, 21.772], [-5.903, 6.8, 21.772], [-4.425, 4.378, 21.772], [-8.858, 6.8, 21.772], [-7.38, 4.378, 21.772]]}, "structure_relaxed_by_DFT": {"cell_angstrom": [[0.0, 4.845, 0.0], [-8.867, 0.0, 0.0], [0.0, 0.0, 27.272]], "elements": ["N", "N", "Si", "Si", "O", "O", "Si", "Si", "N", "N", "N", "N", "Si", "Si", "O", "O", "Si", "Si", "N", "N", "N", "N", "Si", "Si", "O", "O", "Si", "Si", "N", "N", "Au", "Au", "Au", "Au", "Au", "Au", "Au", "Au", "Au", "Au", "Au", "Au", "Au", "Au", "Au", "Au", "Au", "Au", "Au", "Au", "Au", "Au", "Au", "Au"], "positions_angstrom": [[-6.323, 4.122, 5.5], [-2.544, 4.122, 5.5], [-5.902, 2.63, 5.893], [-2.966, 2.63, 5.892], [-4.434, 2.021, 5.568], [-0.0, 4.723, 6.425], [-7.265, 4.827, 6.689], [-1.602, 4.827, 6.689], [-6.849, 1.662, 6.904], [-2.018, 1.662, 6.904], [-1.917, 4.1, 8.267], [-6.95, 4.1, 8.267], [-1.562, 2.424, 8.415], [-7.304, 2.424, 8.415], [0.0, 2.158, 8.77], [-4.434, 4.584, 9.138], [-2.866, -0.003, 9.496], [-6.002, -0.003, 9.496], [-2.5, 1.672, 9.64], [-6.367, 1.672, 9.64], [-6.34, 4.095, 11.031], [-2.528, 4.095, 11.031], [-6.003, 2.42, 11.162], [-2.866, 2.419, 11.162], [-4.434, 2.169, 11.452], [-0.001, 4.675, 11.661], [-7.34, 0.074, 12.164], [-1.529, 0.073, 12.164], [-6.894, 1.678, 12.395], [-1.975, 1.678, 12.394], [-2.955, 6.645, 14.387], [-1.489, 4.211, 14.471], [-5.91, 6.645, 14.387], [-4.432, 4.193, 14.485], [-8.866, 6.662, 14.629], [-7.375, 4.211, 14.471], [-2.951, 3.525, 16.893], [-1.501, 5.933, 16.922], [-5.91, 3.525, 16.892], [-4.431, 5.998, 16.751], [-8.864, 3.522, 16.908], [-7.36, 5.933, 16.923], [-2.949, 5.187, 19.269], [-1.471, 2.765, 19.269], [-5.905, 5.187, 19.269], [-4.427, 2.765, 19.269], [-8.86, 5.187, 19.269], [-7.382, 2.765, 19.269], [-2.949, 6.802, 21.636], [-1.471, 4.38, 21.636], [-5.905, 6.802, 21.636], [-4.427, 4.38, 21.636], [-8.86, 6.802, 21.636], [-7.382, 4.38, 21.636]]}, "run_times": ["search of a film's placings with PET-MAD (54 atoms): 42 s on 16 vCPUs (AMD EPYC).", "r²SCAN+rVV10 relaxation of a slab, 5 runs (24 to 54 atoms): 44 to 141 s each on 16 vCPUs (Intel Xeon).", "r²SCAN+rVV10 levels of a slab (54 atoms): 94 s on 16 vCPUs (Intel Xeon)."]}